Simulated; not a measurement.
{"formula": "LaCrAl5", "space_group": "P4/mmm", "property": "magnetic moments under pressure", "method": {"name": "r²SCAN, from cells of slightly less and more volume with the shape and atoms relaxed, at 0 K", "program": "dft", "known_error": "In our tests of r²SCAN on three strongly magnetic metals, the net moment's fall with pressure was within 12% of the measured one in two of them, but three times too small in YFe₂, and in 29 crystals whose d ln m/d ln V was 1 or more, another meta-GGA found no magnetic order in half, and typically differed by a factor of two in the rest."}, "notes": ["The remaining notes are on the crystal's structure and ground state.", "r²SCAN puts the magnetic metals Cr, Fe and Co too low in energy beside many of their compounds, so one that has been made can seem unstable, most of all where that element is among its competing phases.", "r²SCAN can give a metal moments that are too large, or that the real one lacks, and can choose the wrong order."], "values": {"log_moment_slope_with_log_volume": 0.85, "hydrostatic_bulk_modulus_GPa": 70.6}, "structure": {"cell": {"a": 4.456, "c": 7.126}, "sites": [["La", "1a", 0, 0, 0], ["Cr", "1b", 0, 0, 0.5], ["Al", "1c", 0.5, 0.5, 0], ["Al", "4i", 0, 0.5, 0.3092]], "relaxed_in": "r²SCAN", "starting_structure": "a guess, made by putting other elements into a known structure and scaling its cell"}, "ground_state": {"method": "r²SCAN", "program": "dft", "energy_above_hull_meV_per_atom": 193, "magnetic_order": "antiferromagnetic"}, "notes_on_the_results": {"notes": ["With 2% less and more volume (steps of 0.02 in ln V), and the shape and atoms relaxed, in the same magnetic order, the pressure changes by +1.47 and −1.35 GPa, which is a bulk modulus of 70.6 GPa. Each 1% of volume changes a by 0.37% and c by 0.27%.", "The integral of the spin density's size, which is 0.61 μB per atom, changes by −1.74% when squeezed and by +1.67% when stretched, so d ln m/d ln V is 0.85."]}, "run_times": {"this_property": ["r²SCAN relaxation in a fixed cell, 5 runs (14 atoms, 324 k-points, spin-polarised): from 9 s (1 step) to 39 s (3 steps) on 16 vCPUs, summing to 87 s."]}}